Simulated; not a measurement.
{"formula": "SrPtAuBi2", "space_group": "P2_1/m", "property": "Mössbauer parameters", "of": {"nucleus": "197Au"}, "method": {"name": "r²SCAN+rVV10", "program": "dft", "known_error": "Those of linear gold(I) were 11 to 38% too small, and those of square-planar gold(III) up to 1.9 mm/s off, most of all where the measured one is near zero."}, "notes": ["Spin–orbit coupling is left out, which can move the gradients at and beside Pt, Au and Bi. In our tests it moved some heavy elements' by next to nothing, and Bi's in Bi₂Se₃ by over half."], "structure": {"cell": {"a": 4.983, "b": 4.782, "c": 11.008, "beta": 92.09}, "sites": [["Sr", "2e", 0.2112, 0.25, 0.2483], ["Pt", "2e", 0.2524, 0.25, 0.6227], ["Au", "2e", 0.8287, 0.25, 0.9993], ["Bi", "2e", 0.3209, 0.25, 0.8663], ["Bi", "2e", 0.7466, 0.25, 0.5044]], "relaxed_in": "r²SCAN+rVV10", "starting_structure": "a calculated one from the Open Quantum Materials Database"}, "values": {"sites": {"Au": {"isomer_shift_mm_per_s": null, "quadrupole_splitting_mm_per_s": 0.53, "Vzz_1e21_V_per_m2": 4.78, "asymmetry": 0.55, "Vzz_axis": "at 44° to its shortest bond (to Bi)"}}}, "ground_state": {"method": "r²SCAN+rVV10", "program": "dft", "energy_above_hull_meV_per_atom": 47, "magnetic_order": "none"}, "notes_on_the_results": {"notes": ["The parameters are for atoms at rest. Velocities are for the γ ray of 77.3 keV. The splitting has the sign of eQVzz, for the ground level's tabulated quadrupole moment Q of +547 mb (Stone, IAEA, INDC(NDS)-0833, 2021).", "At Au the isomer shift comes out as +2.04 mm/s.", "By Löwdin's projections in the DFT code, Au's d orbitals hold 9.71 electrons, and dxy + dx²−y² − (dxz + dyz)/2 − dz² is −0.01, with z along the axis of Vzz. These counts move charge from anions to cations, so they compare only between sites with like neighbours, and to about 0.03 electron. A positive imbalance makes Vzz more positive, but uneven p orbitals, which aren't counted, often outweigh it.", "The isomer shift is against a source in Pt, from the density at the nucleus by a straight line that is fitted to the measured shifts of 12 sites. It misses those by nearly a fifth of their range, so the shift isn't given as a value."]}, "run_times": {"this_property": ["r²SCAN+rVV10 single point with electric field gradients (10 atoms, 1,560 k-points): 63 s on 16 vCPUs (Intel Xeon).", "r²SCAN+rVV10 single point with electric field gradients on a coarser k-mesh as a check (10 atoms, 726 k-points): 2.7 min on 4 vCPUs (Intel Xeon).", "r²SCAN+rVV10 single point (10 atoms, 360 k-points): 22 s on 16 vCPUs (AMD EPYC).", "Together these used 33 vCPU-minutes."]}}